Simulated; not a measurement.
{"formula": "AgV2(P2O7)2", "space_group": "P-1", "property": "Bader charges", "method": {"name": "r²SCAN+U (U = 1 eV on V), with Bader's analysis of the density", "program": "our DFT code", "known_error": "In our tests on over 100 crystals, our DFT code's and VASP's mean charges of an element differed by 0.01 e in the median, and by about 0.3 e at most, in perchlorates, where our DFT code's match a calculation with all the electrons."}, "notes": ["Sites are numbered by element in the order of the structure's list, and are given only where an element's atoms differ by 0.05 e or more.", "A Bader charge is not an oxidation state: in a salt it's usually smaller, and in an alloy it also counts how the atoms share the space.", "Our own script averages the atoms' charges, and gives any maximum of the density on a bond between two like atoms of a non-metal or metalloid to those atoms.", "The remaining notes are on the crystal's structure and ground state.", "In our tests on oxides, the gap in r²SCAN with a U missed measured ones by 0.5 eV on average, and was about as often too wide as too narrow.", "r²SCAN+U can choose the wrong magnetic order, or give one to a crystal that really has none."], "caution": "The crystal's structure or ground state is in some doubt; see the notes after the results.", "structure": {"cell": {"a": 4.79, "b": 6.894, "c": 8.062, "alpha": 90.46, "beta": 93.91, "gamma": 105.08}, "sites": [["Ag", "1a", 0, 0, 0], ["V", "1b", 0, 0, 0.5], ["V", "1e", 0.5, 0.5, 0], ["P", "2i", 0.0044, 0.6227, 0.7518], ["P", "2i", 0.3845, 0.7687, 0.2999], ["O", "2i", 0.0973, 0.7969, 0.6385], ["O", "2i", 0.1577, 0.3248, 0.1034], ["O", "2i", 0.1882, 0.9091, 0.3144], ["O", "2i", 0.2216, 0.5496, 0.3588], ["O", "2i", 0.2543, 0.5387, 0.8077], ["O", "2i", 0.3505, 0.1746, 0.5747], ["O", "2i", 0.4568, 0.7528, 0.1218]], "relaxed_in": "r²SCAN+U (U = 1 eV on V)", "starting_structure": "a guess, made by putting other elements into another crystal's structure, and relaxing or resizing it with learned potentials"}, "values": {"mean_charges_e": {"Ag": 0.77, "V": 2.22, "P": 3.89, "O": -1.48}, "charges_of_unlike_sites_e": {"V1": 2.35, "V2": 2.08, "O1": -1.47, "O2": -1.48, "O3": -1.46, "O4": -1.59, "O5": -1.49, "O6": -1.39, "O7": -1.51}, "mean_basin_volumes_Å3": {"Ag": 21.7, "V": 7.3, "P": 2.8, "O": 14.9}}, "ground_state": {"method": "r²SCAN+U", "program": "our DFT code", "energy_above_hull_meV_per_atom": 0, "magnetic_order": "ferromagnetic", "kind_of_order_is_decided_in_this_method": false}, "notes_on_the_results": {"notes": ["The remaining notes are on the crystal's structure and ground state.", "The magnetic order is undecided, since the lowest states are too close to rank with confidence."]}, "run_times": {"this_property": ["Our DFT code, r²SCAN+U single point with Bader charges (21 atoms, 192 k-points, spin-polarised): 82 s on 16 vCPUs (AMD EPYC)."]}}